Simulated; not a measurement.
{"formula": "W7Mo", "space_group": "Im-3m", "property": "surface energy and work function", "of": {"face": "(1 0 0)", "termination": "half a plane of W, with W3Mo at 1.58 Å beneath it as cut"}, "method": {"name": "r²SCAN on a slab", "program": "dft", "known_error": "In our r²SCAN tests, work functions were 0.2 eV too low on average and up to 0.7 (37 faces of 16 crystals), and five elements' mean surface energies within 21% of measurement; compounds' are untested."}, "notes": ["The surface stress is rough: in our test on one face of a metal, it went from 0.8 to 1.9 N/m with the mesh and the thickness.", "The cut leaves half of one plane on each side, and a face that ends in a whole plane can have very different values.", "The cut breaks 54.8 W–W (2.74 to 3.17 Å) and 14.9 W–Mo (2.74 to 3.17 Å) bonds per nm², for the two new faces together.", "The slab is bare and stoichiometric. A learned potential (PET-OMat) chose its cut and starting positions, from which r²SCAN relaxed it. A reconstruction may have been missed, and no other thickness was tried.", "The values leave out spin–orbit coupling."], "values": {"surface_energy_J_per_m2": 4.18, "work_function_eV": 3.79, "tensile_surface_stress_averaged_over_directions_N_per_m": 3.3, "outer_atoms_move_out_from_slab_middle_A": {"W": -0.27}}, "structure": {"cell": {"a": 6.336}, "sites": [["W", "6b", 0, 0.5, 0.5], ["W", "8c", 0.25, 0.25, 0.25], ["Mo", "2a", 0, 0, 0]], "relaxed_in": "r²SCAN", "starting_structure": "an ordered model of a disordered alloy, made by putting other elements into a structure from the Materials Project or the Crystallography Open Database and relaxing it with the learned potential PET-OMat", "slab": {"atoms": 32, "thickness_A": 12.7, "surface_cell": {"a": 6.34, "b": 6.34, "gamma": 90.0}}}, "ground_state": {"method": "r²SCAN", "program": "dft", "energy_above_hull_meV_per_atom": 8, "magnetic_order": "none"}, "notes_on_the_results": {"notes": ["Another cut of this face gives 4.29 J/m², as the mean of its two sides.", "The remaining notes are on the crystal's structure and ground state.", "The crystal lies 8 meV per atom above another structure of this formula, one from Alexandria in space group R-3m."]}, "run_times": {"this_property": ["The learned potential PET-OMat, first guess at the structure, which DFT may not use (8 atoms): 7 s on 4 vCPUs (Intel Xeon).", "The learned potential PET-OMat, screening and relaxations of candidate slabs, 3 runs (at most 112 atoms): from 27 s (1 face) to 52 s (7 faces) on 16 vCPUs, summing to 1.9 min.", "r²SCAN relaxation in a fixed cell, 3 runs (cell with vacuum): from 27 s (24 atoms, 49 k-points, 5 steps) to 84 s (32 atoms, 36 k-points, 5 steps) on 16 vCPUs, summing to 2.5 min.", "r²SCAN relaxation in a fixed cell (32 atoms, 35 k-points, cell with vacuum, 5 steps): 5 s on one H100 GPU.", "r²SCAN single point, 3 runs: from 36 s (8 atoms, 1,500 k-points) to 3.8 min (24 atoms, 100 k-points, cell with vacuum) on 4 vCPUs, summing to 5.1 min.", "r²SCAN single point, 3 runs (32 atoms, cell with vacuum): from 29 s to 68 s (both of those: 81 k-points) on 16 vCPUs (AMD EPYC), summing to 2.5 min.", "r²SCAN single point (8 atoms, 1,820 k-points): 4 s on one H100 GPU.", "Together these used 2.2 vCPU-hours and 9 s of an H100.", "These runs were for 4 cuts of its faces together."]}}